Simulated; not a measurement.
{"formula": "Ba3MgNb2O9", "space_group": "P-3m1", "property": "electronic permittivity and Born charges", "method": {"name": "HSE06 perturbation theory, with the ions held, on the structure from r²SCAN", "program": "dft", "known_error": "In our tests of HSE06 on 19 crystals without moments, the electronic permittivity was typically 2% from the measured one, and at worst 35% too low."}, "notes": ["The indices and the reflectance, at normal incidence, hold well below the gap and above the vibrations, and the polarisability is by Clausius and Mossotti's relation. A single permittivity is a mean over directions, and the single index and the reflectance follow from the mean electronic permittivity. The principal indices are listed lowest first, and the birefringence is their spread.", "Tensors have x along a and y in the plane of a and b, and a Born tensor is that of the atom at its site's listed position, with a row for each direction of the field. An element's sites are numbered in the structure's order.", "The structure's stability wasn't tested in HSE06.", "The remaining notes are on the crystal's structure and ground state.", "In a wide-gap oxide of Ti, V, Nb, Ta, Mo or W, the gap in r²SCAN is typically 0 to 15% below the measured edge of absorption, by our tests."], "structure": {"cell": {"a": 5.785, "c": 7.1}, "sites": [["Ba", "1a", 0, 0, 0], ["Ba", "2d", "1/3", "2/3", 0.3331], ["Mg", "1b", 0, 0, 0.5], ["Nb", "2d", "1/3", "2/3", 0.8212], ["O", "3e", 0.5, 0, 0], ["O", "6i", 0.1718, 0.8282, 0.6745]], "relaxed_in": "r²SCAN", "starting_structure": "a measured one from the Crystallography Open Database"}, "values": {"electronic_permittivity": 4.26, "refractive_index": 2.06, "principal_refractive_indices": [2.045, 2.073, 2.073], "birefringence": 0.028, "reflectance_below_the_gap": 0.121, "electronic_polarisability_Å3_per_formula_unit": 25.6, "electronic_permittivity_tensor": [[4.3, 0, 0], [0, 4.3, 0], [0, 0, 4.18]], "born_charges_e": [{"site": "Ba1", "mean": 2.73, "tensor": [[3.05, 0, 0], [0, 3.05, 0], [0, 0, 2.07]]}, {"site": "Ba2", "mean": 2.78, "tensor": [[2.62, 0, 0], [0, 2.62, 0], [0, 0, 3.08]]}, {"site": "Mg", "mean": 2.82, "tensor": [[2.77, 0, 0], [0, 2.77, 0], [0, 0, 2.92]]}, {"site": "Nb", "mean": 6.49, "tensor": [[6.7, 0, 0], [0, 6.7, 0], [0, 0, 6.09]]}, {"site": "O1", "mean": -2.92, "tensor": [[-1.86, 0, 0], [0, -4.13, -1.68], [0, -1.33, -2.78]]}, {"site": "O2", "mean": -2.55, "tensor": [[-2.88, 0.52, -0.62], [0.52, -2.28, 0.36], [-0.71, 0.41, -2.5]]}]}, "ground_state": {"method": "r²SCAN", "program": "dft", "energy_above_hull_meV_per_atom": 0, "magnetic_order": "none"}, "run_times": {"this_property": ["HSE06 single point (15 atoms, 18 k-points): 11 s on 16 vCPUs (AMD EPYC).", "HSE06 DFPT permittivity and Born charges with their ground state (15 atoms, 18 k-points, 32-point k-mesh for the field's response in a reduced basis, 2×2×2 k-mesh for the exact exchange in that response): 18 min on 16 vCPUs (AMD EPYC).", "Together these used 4.9 vCPU-hours."]}}